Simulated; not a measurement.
{"formula": "ZrPt2Ag", "space_group": "I4/mmm", "property": "plasma frequency and Fermi velocity", "method": {"name": "r²SCAN", "program": "The DFT code and BoltzTraP2 26.3.1", "known_error": "In our tests on 28 metals, its plasma frequencies missed the measured ones by 13% in the median and were mostly too high, most of all in the magnets Fe and FeSn, at 1.7 and 2.6 times the measured."}, "notes": ["BoltzTraP2 interpolated the bands from 301 irreducible k-points. The sums over the Fermi surface are at 300 K, without spin–orbit coupling. The plasma frequency is Drude's, unscreened. All electrons are taken to have one mean free path λ, which isn't calculated. Correlations that make electrons heavier are left out."], "structure": {"cell": {"a": 4.112, "c": 7.949}, "sites": [["Zr", "2a", 0, 0, 0], ["Pt", "4d", 0, 0.5, 0.25], ["Ag", "2b", 0, 0, 0.5]], "relaxed_in": "r²SCAN", "starting_structure": "a calculated one from the Alexandria database"}, "values": {"plasma_frequency_eV": 4.71, "rms_fermi_velocity_1e5_m_per_s": 6.32, "resistivity_times_mean_free_path_1e-16_ohm_m2": 14.9, "lowest_plasma_frequency_eV": 4.27, "highest_plasma_frequency_eV": 5.47, "resistivity_times_mean_free_path_along_best_axis_1e-16_ohm_m2": 10.8, "resistivity_times_mean_free_path_along_worst_axis_1e-16_ohm_m2": 18.4}, "ground_state": {"method": "r²SCAN", "program": "dft", "energy_above_hull_meV_per_atom": 63, "magnetic_order": "none"}, "notes_on_the_results": {"notes": ["The plasma frequency is 4.27 eV in the ab plane and 5.47 along c, with a root mean square of 4.71. On their own k-mesh, these sums have 0.36 states per eV and atom at the Fermi level.", "The resistivity times λ is 18.4 × 10⁻¹⁶ Ω m² in the ab plane and 10.8 along c, with a harmonic mean of 14.9."]}, "run_times": {"this_property": ["r²SCAN single point with band energies, 3 runs (4 atoms, 800 k-points): from 7 s (bands at 105 k-points) to 13 s (bands at 320 k-points) on 4 vCPUs (AMD EPYC), summing to 31 s.", "BoltzTraP2, band interpolation and Boltzmann transport, 2 runs (4 atoms, 3 bands): 9 s (301 irreducible k-points) and 10 s (105 irreducible k-points) on 4 vCPUs (Intel Xeon).", "Together these used 3.3 vCPU-minutes."]}}